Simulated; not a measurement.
{"formula": "Ag2O", "space_group": "Pn-3m", "property": "point defect", "of": {"defect": "interstitial Li"}, "method": {"name": "r²SCAN supercell at one k-point, searched from several starting structures in PBEsol, corrected for its size, and set against HSE06's band edges", "program": "VASP 6.6.1, with our DFT code for the band edges and the permittivity, and pydefect 0.10.1 for the correction", "known_error": "This sort of defect wasn't checked systematically, but donors' levels deeper than 0.1 eV were 0.4 eV from measured ones on average, and anion vacancies' 0.6 eV; formation energies were 0.5 eV off for Schottky and Frenkel pairs, nearly all in halides, and a like calculation of neutral oxygen vacancies was 0.8 eV off."}, "notes": ["Only the nearest neighbours are listed, so longer bonds may be left out.", "The remaining notes are on the crystal's structure and ground state.", "r²SCAN puts Cu's and Ag's filled d levels too high, so such a compound's gap is typically 0.8 to 1.5 eV too narrow, and can close."], "caution": "Some of these results are doubtful; see the notes after them.", "structure": {"origin_choice": 2, "cell": {"a": 4.757}, "sites": [["Ag", "4b", 0, 0, 0], ["O", "2a", 0.25, 0.25, 0.25]], "relaxed_in": "r²SCAN", "starting_structure": "a measured one from the Crystallography Open Database"}, "values": {"host_band_gap_eV": 1.14, "stable_charges": [1, 0], "transition_levels": [{"charges": "+1/0", "above_valence_band_eV": 0.99, "below_conduction_band_eV": 0.15, "kind": "shallow donor"}], "formation_energy_with_fermi_level_at_valence_band_top_eV": {"+1": 0.89, "0": 1.89}, "formation_energy_with_fermi_level_in_mid_gap_eV": 1.46, "growth_for_these_energies": {"chemical_potentials_from_elements_at_0_K_eV": {"Li": -3.17}, "in_equilibrium_with": ["solid Ag₃O from the Materials Project", "solid LiAg₃O₂ from the Materials Project"]}}, "ground_state": {"method": "r²SCAN", "program": "our DFT code", "energy_above_hull_meV_per_atom": 0, "magnetic_order": "none"}, "notes_on_the_results": {"notes": ["Charges from +1 to −1 were calculated, in a supercell of 48 atoms whose images lie 9.5 Å apart. There, at one mean-value k-point, away from Γ, VASP relaxed seven defect structures with PBEsol, and then, with r²SCAN, the best at each charge that the defect held. A relaxation stops, often at its first step in the second functional, once it is predicted to gain under 4 meV more in the first or 8 meV in the second, and that gain is counted. One that runs out of steps may have up to 50 meV left. The size correction (after Kumagai and Oba) uses a static permittivity of 6.9, from our DFT code's perturbation theory with r²SCAN. That functional gives this crystal a direct gap of only 0.24 eV, so the permittivity is a rough one, from a coarse k-mesh that avoids the points of high symmetry.", "Aligned by the mean electrostatic potential, HSE06's valence-band top lies 0.60 eV below r²SCAN's, and its conduction-band bottom 0.30 eV above r²SCAN's, whose gap is 0.24 eV with the supercell's settings. Unless it is said below, a deep level stays put while those edges move, so its depth changes by that edge's shift.", "The level (+1/0) is shallow: no deeper state of its electron was found by a search that began in PBEsol, and a hydrogen-like model with a calculated band mass of 0.53 free-electron masses binds it by roughly 0.15 eV.", "At a charge of +1, it has 2 O at 1.85 Å, and 4 Ag atoms have moved 0.8 Å away from it.", "By these energies the crystal can't form from O₂ at 1000 K and 1 bar (−1.10 eV for O), so the growth that needs the least of that gas is taken, whether or not it is the best. From its element at 0 K, whatever else that would form, it costs 3.17 eV less.", "With the Fermi level at the valence-band top, the formation energy is 3.99 eV at a charge of −1. By these runs that charge is never stable, and in a larger cell the defect may not keep it."]}, "run_times": {"this_property": ["Our DFT code, r²SCAN single point (6 atoms, 5×5×5 k-mesh): 7 s on 4 vCPUs (Intel Xeon).", "Our DFT code, HSE06 single point (6 atoms, 128 k-points): 10 s on 16 vCPUs (AMD EPYC).", "Our DFT code, r²SCAN single point with band energies (6 atoms, 256 k-points, bands at 4 k-points): 9 s on 4 vCPUs (Intel Xeon).", "Our DFT code, r²SCAN DFPT permittivity and Born charges with their ground state (6 atoms, 5×5×5 k-mesh): 2.3 min on 4 vCPUs (Intel Xeon).", "Our DFT code, r²SCAN DFPT Γ-point phonons with their ground state (6 atoms, 5×5×5 k-mesh): 10 min on 4 vCPUs (Intel Xeon).", "pydefect, finite-size charge corrections, 7 runs: 2 to 3 s each on 4 vCPUs (Intel Xeon), summing to 15 s.", "Its runs, timed or not, include those on the perfect crystal, and any on an element, but not those behind its hull of competing phases."]}}